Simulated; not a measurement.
{"formula": "As4Se2S3", "space_group": "C2/c", "property": "point defect", "of": {"defect": "As vacancy", "site_is_one_of": [["As", "8f", 0.1029, 0.0693, 0.1504], ["As", "8f", 0.1064, 0.4435, 0.4834]]}, "method": {"name": "r²SCAN+rVV10 supercell at one k-point, searched from several starting structures in PBEsol, corrected for its size, and set against HSE06's band edges", "program": "VASP 6.6.1, with our DFT code for the band edges and the permittivity, and pydefect 0.10.1 for the correction", "known_error": "This sort of defect wasn't checked systematically, but donors' levels deeper than 0.1 eV were 0.4 eV from measured ones on average, and anion vacancies' 0.6 eV; formation energies were 0.5 eV off for Schottky and Frenkel pairs, nearly all in halides, and a like calculation of neutral oxygen vacancies was 0.8 eV off."}, "caution": "Some of these results are doubtful; see the notes after them.", "structure": {"cell": {"a": 9.996, "b": 11.161, "c": 8.758, "beta": 109.2}, "sites": [["As", "8f", 0.1029, 0.0693, 0.1504], ["As", "8f", 0.1064, 0.4435, 0.4834], ["Se", "8f", 0.1782, 0.3725, 0.9019], ["S", "4e", 0, 0.3389, 0.25], ["S", "8f", 0.0788, 0.1266, 0.5742]], "relaxed_in": "r²SCAN+rVV10", "starting_structure": "a calculated one from the Alexandria database"}, "values": {"stable_charges": null, "transition_levels": null, "formation_energy_with_fermi_level_at_valence_band_top_eV": null, "formation_energy_with_fermi_level_in_mid_gap_eV": null}, "ground_state": {"method": "r²SCAN+rVV10", "program": "our DFT code", "energy_above_hull_meV_per_atom": 93, "magnetic_order": "none"}, "notes_on_the_results": {"notes": ["Charges from +3 to −1 were calculated, in a supercell of 54 atoms whose images lie 10.9 Å apart. There, at one mean-value k-point, away from Γ, VASP relaxed ten defect structures with PBEsol, and then, with r²SCAN+rVV10, the best at each charge that the defect held. A relaxation stops, often at its first step in the second functional, once it is predicted to gain under 4 meV more in the first or 8 meV in the second, and that gain is counted. One that runs out of steps may have up to 50 meV left. The size correction (after Kumagai and Oba) uses a static permittivity taken as 8.1 to 17.8 by axis. In our DFT code's perturbation theory with r²SCAN a polar vibration is too near zero in frequency to fix the permittivity, and that vibration is taken as real and very soft.", "The band edges are HSE06's, by our DFT code, 1.4 eV apart. Aligned by the mean electrostatic potential, HSE06's valence-band top lies 0.21 eV below r²SCAN+rVV10's, and its conduction-band bottom 0.28 eV above r²SCAN+rVV10's, whose gap is 0.88 eV with the supercell's settings. Unless it is said below, a deep level stays put while those edges move, so its depth changes by that edge's shift.", "The defect's levels aren't settled, since at a charge of +3, +1 and −1 the whole cell rearranged. Started from the same rearrangement, the perfect supercell falls by 0.34 eV in PBEsol, so at the search's rough settings the crystal itself isn't stable.", "These further numbers aren't settled. States at a charge of +1 and −1 aren't counted, since the whole cell rearranged. If they are counted, then by r²SCAN+rVV10's own states, at +1 and −1, (+1/−1) lies 0.39 eV above the valence-band top. A rearranged cell's energy may include the 0.34 eV that the perfect supercell gains too. The formation energy in mid-gap is then 0.72 eV, under the conditions of growth that favour the defect most.", "The remaining notes are on the crystal's structure and ground state.", "At its size, the gap in r²SCAN+rVV10 is typically 20 to 40% too narrow, by our tests, and can be under half the real one."]}, "run_times": {"this_property": ["Our DFT code, r²SCAN single point, 2 runs (18 atoms): 17 s (3×3×3 k-mesh) and 18 s (100 k-points) on 4 vCPUs.", "Our DFT code, r²SCAN single point with band energies, 4 runs (18 atoms, 45 k-points): from 23 s (bands at 4 k-points) to 86 s (bands at 107 k-points) on 4 vCPUs, summing to 3.5 min.", "Our DFT code, HSE06 single point with band energies (18 atoms, 45 k-points, bands at 6 k-points): 5.2 min on 32 vCPUs (Intel Xeon).", "Our DFT code, r²SCAN DFPT Γ-point phonons, permittivity and Born charges with their ground state (18 atoms, 45 k-points, further k-points of its own for the field's response): 10 s on one H100 GPU.", "Our DFT code, r²SCAN DFPT Γ-point phonons with their ground state (18 atoms, 200 k-points): 9 s on one H100 GPU.", "pydefect, finite-size charge corrections, 12 runs: 2 to 4 s each on 4 vCPUs, summing to 30 s.", "Its runs, timed or not, include those on the perfect crystal, and any on an element, but not those behind its hull of competing phases."]}}